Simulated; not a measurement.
{"formula": "LiBeB14", "space_group": "Imma", "property": "Bader charges", "method": {"name": "r²SCAN, with Bader's analysis of the density", "program": "our DFT code", "known_error": "In our tests on over 100 crystals, our DFT code's and VASP's mean charges of an element differed by 0.01 e in the median, and by about 0.3 e at most, in perchlorates, where our DFT code's match a calculation with all the electrons."}, "notes": ["Sites are numbered by element in the order of the structure's list, and are given only where an element's atoms differ by 0.05 e or more.", "A Bader charge is not an oxidation state: in a salt it's usually smaller, and in an alloy it also counts how the atoms share the space.", "Our own script averages the atoms' charges, and gives any maximum of the density on a bond between two like atoms of a non-metal or metalloid to those atoms.", "Electrons between the atoms, as in an electride, count as an atom's unless the density has a maximum there."], "values": {"mean_charges_e": {"Li": 0.91, "Be": 1.72, "B": -0.19}, "charges_of_unlike_sites_e": {"B1": -0.32, "B2": -0.69, "B3": -0.03, "B4": -0.07, "B5": -0.07}, "mean_basin_volumes_Å3": {"Li": 3.5, "Be": 1.7, "B": 8.1}}, "structure": {"cell": {"a": 5.722, "b": 10.193, "c": 8.091}, "sites": [["Li", "4e", 0, 0.25, 0.6491], ["Be", "4c", 0.25, 0.25, 0.25], ["B", "8h", 0, 0.0887, 0.1688], ["B", "8h", 0, 0.161, 0.3723], ["B", "8h", 0, 0.1674, 0.9674], ["B", "16j", 0.1608, 0.0627, 0.8362], ["B", "16j", 0.2488, 0.0812, 0.4551]], "relaxed_in": "r²SCAN", "starting_structure": "a calculated one from the Alexandria database"}, "ground_state": {"method": "r²SCAN", "program": "our DFT code", "energy_above_hull_meV_per_atom": 7, "magnetic_order": "none"}, "notes_on_the_results": {"notes": ["The remaining notes are on the crystal's structure and ground state.", "The ground state's Fermi level lies about 0.6 eV below a gap of about 1.6 eV, with 2 holes between them for every 32 atoms."]}, "run_times": {"this_property": ["Our DFT code, r²SCAN single point with Bader charges (32 atoms, 360 k-points): 36 s on 16 vCPUs (Intel Xeon)."]}}